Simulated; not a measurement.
{"series": "H replaced by Br, on Ge(110), with one H on each top Ge atom", "what_changes": "the coverage", "about": "These values are gathered from the members' own records, and the series may have further members that aren't given here. A pair of members is compared in the methods that have both. The methods disagree on it if two put it in opposite orders, each by more than any stated margin, and it's otherwise too close to tell if one is within that margin. Signs are counted likewise. A percentage is null where the mean size is within the margin. Agreement between methods doesn't show that they're right.", "quantities": [{"quantity": "the mean energy of H(surface) + HBr(g) → Br(surface) + H₂(g), in eV", "methods_and_checks": ["r²SCAN+rVV10, on the lowest structures that a search on learned potentials and DFT's relaxations found. A mean or a change counts from the starting surface. RPBE, rev-vdW-DF2 and HSE06 are single points on the r²SCAN+rVV10 structures and lattice, and of those only rev-vdW-DF2 has dispersion. The cell keeps the untreated lattice, so a modified layer can be strained. Energies have no zero-point, thermal or spin–orbit terms, and none is a barrier. Against measurements, r²SCAN+rVV10 overbound atoms on metals by a mean 12% of their bonds (28% for halogens), where RPBE erred by 5%, and its shifts of levels were off by 38%. Both missed our marks. No binding energy was checked on a semiconductor."], "members": [{"member": "0.7 per nm², or 1/6 for each (1×1) cell of the unreconstructed face", "note": "The added atoms lie on the surface, and break none of its back bonds.", "r²SCAN+rVV10": -0.91, "RPBE": -0.63, "rev-vdW-DF2": -0.93, "HSE06": -0.67}, {"member": "2.2 per nm², or 1/2 for each (1×1) cell of the unreconstructed face", "note": "The added atoms lie on the surface, and break none of its back bonds.", "r²SCAN+rVV10": -0.9, "RPBE": -0.61, "rev-vdW-DF2": -0.92, "HSE06": -0.66}, {"member": "4.4 per nm², or 1 for each (1×1) cell of the unreconstructed face", "note": "The added atoms lie on the surface, and break none of its back bonds.", "r²SCAN+rVV10": -0.86, "RPBE": -0.51, "rev-vdW-DF2": -0.86, "HSE06": -0.59}, {"member": "6.6 per nm², or 3/2 for each (1×1) cell of the unreconstructed face", "note": "The added atoms lie on the surface, and break none of its back bonds.", "r²SCAN+rVV10": -0.72, "RPBE": -0.37, "rev-vdW-DF2": -0.72, "HSE06": -0.45}, {"member": "8.8 per nm², or 2 for each (1×1) cell of the unreconstructed face", "note": "Back bonds broken in the cell, besides those of the atoms that were exchanged: 3. Added atoms that lie beneath a neighbour: 0. Atoms other than H, N, O, S and halogens that lie over 1.2 Å from the starting places that they best match: 6 Ge (up to 4.1 Å). New bonds among the surface's own atoms: 3 Ge–Ge.", "r²SCAN+rVV10": -0.63, "RPBE": -0.32, "rev-vdW-DF2": -0.65, "HSE06": -0.36}], "agreement": {"margin": 0.03, "all methods": {"on_each_member's_sign": {"agree": 5, "disagree": 0}, "on_each_pair's_order": {"agree": 9, "disagree": 0, "too_close_to_tell": 1}}, "RPBE against r²SCAN+rVV10": {"on_each_member's_sign": {"agree": 5, "disagree": 0}, "on_each_pair's_order": {"agree": 9, "disagree": 0, "too_close_to_tell": 1}, "mean_difference": 0.316, "mean_absolute_difference_as_percent_of_the_mean_size": 39.3, "mean_absolute_difference_in_changes_between_members_as_percent_of_their_mean_size": 27.0}, "rev-vdW-DF2 against r²SCAN+rVV10": {"on_each_member's_sign": {"agree": 5, "disagree": 0}, "on_each_pair's_order": {"agree": 9, "disagree": 0, "too_close_to_tell": 1}, "mean_difference": -0.012, "mean_absolute_difference_as_percent_of_the_mean_size": 1.5, "mean_absolute_difference_in_changes_between_members_as_percent_of_their_mean_size": 8.1}, "HSE06 against r²SCAN+rVV10": {"on_each_member's_sign": {"agree": 5, "disagree": 0}, "on_each_pair's_order": {"agree": 9, "disagree": 0, "too_close_to_tell": 1}, "mean_difference": 0.258, "mean_absolute_difference_as_percent_of_the_mean_size": 32.1, "mean_absolute_difference_in_changes_between_members_as_percent_of_their_mean_size": 12.2}}}, {"quantity": "the rise of the vacuum level over the slab's inside, in eV", "methods_and_checks": [{"for": ["0.7 per nm², or 1/6 for each (1×1) cell of the unreconstructed face", "2.2 per nm², or 1/2 for each (1×1) cell of the unreconstructed face", "4.4 per nm², or 1 for each (1×1) cell of the unreconstructed face", "6.6 per nm², or 3/2 for each (1×1) cell of the unreconstructed face"], "about": "r²SCAN+rVV10, on the lowest structures that a search on learned potentials and DFT's relaxations found. A mean or a change counts from the starting surface. RPBE, rev-vdW-DF2 and HSE06 are single points on the r²SCAN+rVV10 structures and lattice, and of those only rev-vdW-DF2 has dispersion. The cell keeps the untreated lattice, so a modified layer can be strained. Energies have no zero-point, thermal or spin–orbit terms, and none is a barrier. Against measurements, r²SCAN+rVV10 overbound atoms on metals by a mean 12% of their bonds (28% for halogens), where RPBE erred by 5%, and its shifts of levels were off by 38%. Both missed our marks. No binding energy was checked on a semiconductor."}, {"for": ["8.8 per nm², or 2 for each (1×1) cell of the unreconstructed face"], "about": "r²SCAN+rVV10, on the lowest structures that a search on learned potentials and DFT's relaxations found. A mean or a change counts from the starting surface. RPBE, rev-vdW-DF2 and HSE06 are single points on the r²SCAN+rVV10 structures and lattice, and of those only rev-vdW-DF2 has dispersion. The cell keeps the untreated lattice, so a modified layer can be strained. Energies have no zero-point, thermal or spin–orbit terms, and none is a barrier. Against measurements, r²SCAN+rVV10 overbound atoms on metals by a mean 12% of their bonds (28% for halogens), where RPBE erred by 5%, and its shifts of levels were off by 38%. Both missed our marks. No binding energy was checked on a semiconductor. A rebuilt layer's shift of levels depends on the structure that its search ended in, which all the methods share. In 76 such layers a second search moved it by a mean 22% (0.24 eV) in r²SCAN+rVV10, and by up to 2 eV, with a change of sign. It moved 78 plain overlayers' shifts by a mean 4%, and seven of those by 0.05 to 0.5 eV."}], "members": [{"member": "0.7 per nm², or 1/6 for each (1×1) cell of the unreconstructed face", "r²SCAN+rVV10": 0.24, "RPBE": 0.23, "rev-vdW-DF2": 0.23, "HSE06": 0.25}, {"member": "2.2 per nm², or 1/2 for each (1×1) cell of the unreconstructed face", "r²SCAN+rVV10": 0.65, "RPBE": 0.61, "rev-vdW-DF2": 0.62, "HSE06": 0.67}, {"member": "4.4 per nm², or 1 for each (1×1) cell of the unreconstructed face", "r²SCAN+rVV10": 1.04, "RPBE": 0.96, "rev-vdW-DF2": 0.97, "HSE06": 1.08}, {"member": "6.6 per nm², or 3/2 for each (1×1) cell of the unreconstructed face", "r²SCAN+rVV10": 1.31, "RPBE": 1.19, "rev-vdW-DF2": 1.21, "HSE06": 1.36}, {"member": "8.8 per nm², or 2 for each (1×1) cell of the unreconstructed face", "r²SCAN+rVV10": 1.44, "RPBE": 1.31, "rev-vdW-DF2": 1.31, "HSE06": 1.5}], "agreement": {"margin": 0.03, "all methods": {"on_each_member's_sign": {"agree": 5, "disagree": 0}, "on_each_pair's_order": {"agree": 10, "disagree": 0}}, "RPBE against r²SCAN+rVV10": {"on_each_member's_sign": {"agree": 5, "disagree": 0}, "on_each_pair's_order": {"agree": 10, "disagree": 0}, "mean_difference": -0.076, "mean_absolute_difference_as_percent_of_the_mean_size": 8.1, "mean_absolute_difference_in_changes_between_members_as_percent_of_their_mean_size": 10.5}, "rev-vdW-DF2 against r²SCAN+rVV10": {"on_each_member's_sign": {"agree": 5, "disagree": 0}, "on_each_pair's_order": {"agree": 10, "disagree": 0}, "mean_difference": -0.068, "mean_absolute_difference_as_percent_of_the_mean_size": 7.3, "mean_absolute_difference_in_changes_between_members_as_percent_of_their_mean_size": 10.1}, "HSE06 against r²SCAN+rVV10": {"on_each_member's_sign": {"agree": 5, "disagree": 0}, "on_each_pair's_order": {"agree": 10, "disagree": 0}, "mean_difference": 0.036, "mean_absolute_difference_as_percent_of_the_mean_size": 3.8, "mean_absolute_difference_in_changes_between_members_as_percent_of_their_mean_size": 4.2}}}, {"quantity": "the energy to take off GeBr(g), in eV", "methods_and_checks": ["r²SCAN+rVV10. Each value is one local removal from the lowest structure that a search found, with ligands from within 5 Å. What stays behind was only relaxed, so a value is an upper bound, and can jump by several eV between members with the atom that was within reach and how well its hole heals. All the methods share those structures, so their agreement doesn't make such a jump a trend in etching. None has been checked against a measurement. RPBE, rev-vdW-DF2 and HSE06 are single points on the r²SCAN+rVV10 structures and lattice, and of those only rev-vdW-DF2 has dispersion. The cell keeps the untreated lattice, so a modified layer can be strained. Energies have no zero-point, thermal or spin–orbit terms, and none is a barrier."], "members": [{"member": "0.7 per nm², or 1/6 for each (1×1) cell of the unreconstructed face", "note": "Bonds cut: 3 Ge–Ge, 1 Ge–H and 1 Ge–Br. It had none of its 1 ligand, and took 1 from other atoms.", "r²SCAN+rVV10": 4.59, "RPBE": 3.16, "rev-vdW-DF2": 3.93, "HSE06": 4.16}, {"member": "2.2 per nm², or 1/2 for each (1×1) cell of the unreconstructed face", "note": "Bonds cut: 3 Ge–Ge, 1 Ge–H and 1 Ge–Br. It had none of its 1 ligand, and took 1 from other atoms.", "r²SCAN+rVV10": 4.56, "RPBE": 3.09, "rev-vdW-DF2": 3.9, "HSE06": 4.12}, {"member": "4.4 per nm², or 1 for each (1×1) cell of the unreconstructed face", "note": "Bonds cut: 3 Ge–Ge. It had 1 of its 1 ligand already. Its own record lists a doubt.", "r²SCAN+rVV10": 4.46, "RPBE": 2.66, "rev-vdW-DF2": 3.61, "HSE06": 4.04}, {"member": "6.6 per nm², or 3/2 for each (1×1) cell of the unreconstructed face", "note": "Bonds cut: 3 Ge–Ge. It had 1 of its 1 ligand already. Its own record lists a doubt.", "r²SCAN+rVV10": 4.03, "RPBE": 2.21, "rev-vdW-DF2": 3.21, "HSE06": 3.59}, {"member": "8.8 per nm², or 2 for each (1×1) cell of the unreconstructed face", "note": "Bonds cut: 3 Ge–Ge. It had 1 of its 1 ligand already. Its own record lists a doubt.", "r²SCAN+rVV10": 4.01, "RPBE": 2.39, "rev-vdW-DF2": 3.23, "HSE06": 3.64}], "agreement": {"margin": 0.03, "all methods": {"on_each_member's_sign": {"agree": 5, "disagree": 0}, "on_each_pair's_order": {"agree": 8, "disagree": 0, "too_close_to_tell": 2}}, "RPBE against r²SCAN+rVV10": {"on_each_member's_sign": {"agree": 5, "disagree": 0}, "on_each_pair's_order": {"agree": 8, "disagree": 0, "too_close_to_tell": 2}, "mean_difference": -1.63, "mean_absolute_difference_as_percent_of_the_mean_size": 37.6, "mean_absolute_difference_in_changes_between_members_as_percent_of_their_mean_size": 65.7}, "rev-vdW-DF2 against r²SCAN+rVV10": {"on_each_member's_sign": {"agree": 5, "disagree": 0}, "on_each_pair's_order": {"agree": 8, "disagree": 0, "too_close_to_tell": 2}, "mean_difference": -0.754, "mean_absolute_difference_as_percent_of_the_mean_size": 17.4, "mean_absolute_difference_in_changes_between_members_as_percent_of_their_mean_size": 32.0}, "HSE06 against r²SCAN+rVV10": {"on_each_member's_sign": {"agree": 5, "disagree": 0}, "on_each_pair's_order": {"agree": 8, "disagree": 0, "too_close_to_tell": 2}, "mean_difference": -0.42, "mean_absolute_difference_as_percent_of_the_mean_size": 9.7, "mean_absolute_difference_in_changes_between_members_as_percent_of_their_mean_size": 9.5}}}, {"quantity": "the energy to take off GeBr₂(g), in eV", "methods_and_checks": ["r²SCAN+rVV10. Each value is one local removal from the lowest structure that a search found, with ligands from within 5 Å. What stays behind was only relaxed, so a value is an upper bound, and can jump by several eV between members with the atom that was within reach and how well its hole heals. All the methods share those structures, so their agreement doesn't make such a jump a trend in etching. None has been checked against a measurement. RPBE, rev-vdW-DF2 and HSE06 are single points on the r²SCAN+rVV10 structures and lattice, and of those only rev-vdW-DF2 has dispersion. The cell keeps the untreated lattice, so a modified layer can be strained. Energies have no zero-point, thermal or spin–orbit terms, and none is a barrier."], "members": [{"member": "2.2 per nm², or 1/2 for each (1×1) cell of the unreconstructed face", "note": "Bonds cut: 3 Ge–Ge, 1 Ge–H and 2 Ge–Br. It had none of its 2 ligands, and took 2 from other atoms. Its own record lists a doubt.", "r²SCAN+rVV10": 4.21, "RPBE": 2.28, "rev-vdW-DF2": 3.23, "HSE06": 3.65}, {"member": "4.4 per nm², or 1 for each (1×1) cell of the unreconstructed face", "note": "Bonds cut: 3 Ge–Ge and 1 Ge–Br. It had 1 of its 2 ligands, and took 1 from other atoms.", "r²SCAN+rVV10": 3.61, "RPBE": 1.4, "rev-vdW-DF2": 2.58, "HSE06": 2.91}, {"member": "6.6 per nm², or 3/2 for each (1×1) cell of the unreconstructed face", "note": "Bonds cut: 3 Ge–Ge and 1 Ge–Br. It had 1 of its 2 ligands, and took 1 from other atoms. Its own record lists a doubt.", "r²SCAN+rVV10": 2.85, "RPBE": 0.42, "rev-vdW-DF2": 1.78, "HSE06": 2.13}, {"member": "8.8 per nm², or 2 for each (1×1) cell of the unreconstructed face", "note": "Bonds cut: 3 Ge–Ge and 1 Ge–Br. It had 1 of its 2 ligands, and took 1 from other atoms. Its own record lists a doubt.", "r²SCAN+rVV10": 2.84, "RPBE": 0.55, "rev-vdW-DF2": 1.84, "HSE06": 2.13}], "agreement": {"margin": 0.03, "all methods": {"on_each_member's_sign": {"agree": 4, "disagree": 0}, "on_each_pair's_order": {"agree": 5, "disagree": 0, "too_close_to_tell": 1}}, "RPBE against r²SCAN+rVV10": {"on_each_member's_sign": {"agree": 4, "disagree": 0}, "on_each_pair's_order": {"agree": 5, "disagree": 0, "too_close_to_tell": 1}, "mean_difference": -2.21, "mean_absolute_difference_as_percent_of_the_mean_size": 65.6, "mean_absolute_difference_in_changes_between_members_as_percent_of_their_mean_size": 32.4}, "rev-vdW-DF2 against r²SCAN+rVV10": {"on_each_member's_sign": {"agree": 4, "disagree": 0}, "on_each_pair's_order": {"agree": 5, "disagree": 0, "too_close_to_tell": 1}, "mean_difference": -1.02, "mean_absolute_difference_as_percent_of_the_mean_size": 30.2, "mean_absolute_difference_in_changes_between_members_as_percent_of_their_mean_size": 6.2}, "HSE06 against r²SCAN+rVV10": {"on_each_member's_sign": {"agree": 4, "disagree": 0}, "on_each_pair's_order": {"agree": 5, "disagree": 0, "too_close_to_tell": 1}, "mean_difference": -0.672, "mean_absolute_difference_as_percent_of_the_mean_size": 19.9, "mean_absolute_difference_in_changes_between_members_as_percent_of_their_mean_size": 10.1}}}, {"quantity": "the energy to take off GeBr₄(g), in eV", "methods_and_checks": ["r²SCAN+rVV10. Each value is one local removal from the lowest structure that a search found, with ligands from within 5 Å. What stays behind was only relaxed, so a value is an upper bound, and can jump by several eV between members with the atom that was within reach and how well its hole heals. All the methods share those structures, so their agreement doesn't make such a jump a trend in etching. None has been checked against a measurement. RPBE, rev-vdW-DF2 and HSE06 are single points on the r²SCAN+rVV10 structures and lattice, and of those only rev-vdW-DF2 has dispersion. The cell keeps the untreated lattice, so a modified layer can be strained. Energies have no zero-point, thermal or spin–orbit terms, and none is a barrier."], "members": [{"member": "4.4 per nm², or 1 for each (1×1) cell of the unreconstructed face", "note": "Bonds cut: 4 Ge–Br, 3 Ge–Ge and 1 Ge–H. It had none of its 4 ligands, and took 4 from other atoms.", "r²SCAN+rVV10": 5.8, "RPBE": 2.82, "rev-vdW-DF2": 4.54, "HSE06": 4.86}, {"member": "6.6 per nm², or 3/2 for each (1×1) cell of the unreconstructed face", "note": "Bonds cut: 3 Ge–Ge and 3 Ge–Br. It had 1 of its 4 ligands, and took 3 from other atoms.", "r²SCAN+rVV10": 3.31, "RPBE": 0.44, "rev-vdW-DF2": 2.23, "HSE06": 2.23}, {"member": "8.8 per nm², or 2 for each (1×1) cell of the unreconstructed face", "note": "Bonds cut: 3 Ge–Br and 3 Ge–Ge. It had 1 of its 4 ligands, and took 3 from other atoms. Its own record lists a doubt.", "r²SCAN+rVV10": 3.63, "RPBE": 0.52, "rev-vdW-DF2": 2.45, "HSE06": 2.61}], "agreement": {"margin": 0.03, "all methods": {"on_each_member's_sign": {"agree": 3, "disagree": 0}, "on_each_pair's_order": {"agree": 3, "disagree": 0}}, "RPBE against r²SCAN+rVV10": {"on_each_member's_sign": {"agree": 3, "disagree": 0}, "on_each_pair's_order": {"agree": 3, "disagree": 0}, "mean_difference": -2.99, "mean_absolute_difference_as_percent_of_the_mean_size": 70.3, "mean_absolute_difference_in_changes_between_members_as_percent_of_their_mean_size": 9.6}, "rev-vdW-DF2 against r²SCAN+rVV10": {"on_each_member's_sign": {"agree": 3, "disagree": 0}, "on_each_pair's_order": {"agree": 3, "disagree": 0}, "mean_difference": -1.17, "mean_absolute_difference_as_percent_of_the_mean_size": 27.6, "mean_absolute_difference_in_changes_between_members_as_percent_of_their_mean_size": 7.2}, "HSE06 against r²SCAN+rVV10": {"on_each_member's_sign": {"agree": 3, "disagree": 0}, "on_each_pair's_order": {"agree": 3, "disagree": 0}, "mean_difference": -1.01, "mean_absolute_difference_as_percent_of_the_mean_size": 23.9, "mean_absolute_difference_in_changes_between_members_as_percent_of_their_mean_size": 5.6}}}]}